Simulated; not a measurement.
{"formula": "B4C", "space_group": "Cm", "property": "sound speeds, the Debye temperature, and rough estimates of the thermal conductivity", "method": {"name": "Christoffel's equation for sound, starting from the crystal as relaxed in LDA", "program": "dft", "run_in": "LDA", "by_quantity": ["Debye temperature, longitudinal speed of sound, transverse speed of sound: LDA, from the elastic constants"], "in_general": "The elastic constants, from strained cells in the ground state's own method, give the speeds and the Debye temperature. Cahill's model gives the conductivity of a glass, and Slack's formula a rough one for the crystal, with no scattering calculated and the anharmonicity guessed from Poisson's ratio. In our test on 51 measured crystals, with r²SCAN's elastic constants, Slack's was typically off by a factor of 2.6, either way. The ground state's own program gives the stresses. Our own scripts fit the elastic constants to them, and apply the published formulas.", "caveats": ["Real boron carbide has mostly B₁₁C icosahedra and C–B–C chains, and is rhombohedral because the C takes different places in different icosahedra. In this ordered monoclinic model it always takes the same."]}, "structure": {"cell": {"a": 8.674, "b": 5.539, "c": 4.989, "beta": 118.7}, "sites": [["B", "2a", 0, 0, 0], ["B", "2a", 0.1845, 0, 0.6572], ["B", "2a", 0.3823, 0, 0.6307], ["B", "2a", 0.6931, 0, 0.8064], ["B", "4b", 0.0245, 0.1623, 0.3244], ["B", "4b", 0.1322, 0.2565, 0.1178], ["B", "4b", 0.25, 0.2543, 0.5139], ["B", "4b", 0.3556, 0.1607, 0.3028], ["C", "2a", 0.1962, 0, 0.995], ["C", "2a", 0.5713, 0, 0.9227], ["C", "2a", 0.8184, 0, 0.7002]], "relaxed_in": "LDA", "starting_structure": "a calculated one from the Materials Project"}, "values": {"longitudinal_sound_speed_of_a_polycrystal_in_km/s": 14.16, "shear_sound_speed_of_a_polycrystal_in_km/s": 8.81, "Debye_mean_of_the_sound_speeds_in_km/s": 9.67, "highest_sound_speed_in_any_direction_in_km/s": 15.14, "lowest_sound_speed_in_any_direction_in_km/s": 7.72, "acoustic_impedance_of_a_polycrystal_in_MRayl": 37.1, "Debye_temperature_from_the_elastic_constants_in_K": 1504, "least_lattice_thermal_conductivity_at_300_K_by_Cahill's_model_in_W/(m_K)": 1.88, "lattice_thermal_conductivity_at_300_K_by_Slack's_formula_in_W/(m_K)": 86.8}, "notes_on_the_results": {"notes": ["Sound, from the elastic constants by the DFT code's LDA: in a polycrystal 14.16 km/s lengthwise and 8.81 in shear, from a bulk modulus of 254 GPa, a shear modulus of 203 GPa and a density of 2.62 g/cm³. Its acoustic impedance is 37.1 MRayl.", "The three waves' speeds in km/s are 14.09, 8.59 and 8.51 along a; 14.70, 9.50 and 7.81 along b; 14.00, 9.70 and 8.08 along c. Over all directions they range from 7.72 to 15.14.", "Debye temperature: 1504 K, from a mean speed of 9.67 km/s, which is over the single crystal's directions and weights the slowest waves most.", "Cahill's model gives 1.88 W/(m K) at 300 K for the conductivity that its lattice would have as a glass, which is roughly the least that it could have.", "Slack's formula gives 87 W/(m K) at 300 K, for 15 atoms in the primitive cell and a Grüneisen parameter of 1.23, which is only guessed from Poisson's ratio, 0.18. No scattering of phonons was calculated."]}, "run_times": {"this_calculation": ["LDA relaxation in a fixed cell for the elastic constants, 9 runs (15 atoms, 189 k-points): from 7 s to 68 s (both of those: 6 steps) on 16 vCPUs (Intel Xeon), summing to 3.0 min."]}}